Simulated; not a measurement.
{"formula": "TiMo(PO4)3", "space_group": "R3c", "property": "electric field gradients and quadrupole couplings", "method": {"name": "r²SCAN+U (U = 1.4 eV on Ti and 2.7 eV on Mo)", "program": "dft", "known_error": "In our tests on 74 crystals, none a known magnet or with a U, 83 quadrupole couplings lay typically 10% from the measured ones, but small ones can be far off, and in four salts with nearly degenerate d orbitals Fe's Mössbauer splittings were mostly 1.6 to 3 times too large."}, "notes": ["The gradients are for atoms at rest. Vzz is the tensor's principal value of largest size. A coupling is the size of eQVzz/h, for the isotope's tabulated quadrupole moment Q (Stone, IAEA, INDC(NDS)-0833, 2021). A site's number counts its element's sites in the structure's order.", "The gradients are those of the magnetic state, whose order, uneven filling of the orbitals or slight distortion can give a site a gradient or an asymmetry that the structure's symmetry forbids. Where it makes a site's atoms differ, the largest is given. An NQR line leaves out the hyperfine field of that order, which would split it.", "The remaining notes are on the crystal's structure and ground state.", "The gap in r²SCAN+U may be too narrow, but a U on Mo or W can also open a gap in a crystal that is really a metal.", "r²SCAN+U can choose the wrong magnetic order, or give one to a crystal that really has none.", "A U can give moments to a compound with one d electron that really has none, as it does the metal SrVO₃, and VO₂, whose ions really pair."], "caution": "The crystal's structure or ground state is in some doubt; see the notes after the results.", "values": {"sites": {"Ti": {"Vzz_1e21_V_per_m2": 0.73, "asymmetry": 0.0, "Vzz_axis": "along c", "isotope": "49Ti", "quadrupole_coupling_size_MHz": 4.35, "highest_NQR_line_MHz": 0.933}, "Mo": {"Vzz_1e21_V_per_m2": -16.2, "asymmetry": 0.0, "isotope": "95Mo", "quadrupole_coupling_size_MHz": 8.62, "highest_NQR_line_MHz": 2.59}, "P": {"Vzz_1e21_V_per_m2": -2.08, "asymmetry": 0.28}, "O1": {"Vzz_1e21_V_per_m2": 9.82, "asymmetry": 0.05, "isotope": "17O", "quadrupole_coupling_size_MHz": 6.08, "highest_NQR_line_MHz": 1.82}, "O2": {"Vzz_1e21_V_per_m2": 10.0, "asymmetry": 0.15, "isotope": "17O", "quadrupole_coupling_size_MHz": 6.19, "highest_NQR_line_MHz": 1.85}, "O3": {"Vzz_1e21_V_per_m2": 10.4, "asymmetry": 0.23, "isotope": "17O", "quadrupole_coupling_size_MHz": 6.43, "highest_NQR_line_MHz": 1.91}, "O4": {"Vzz_1e21_V_per_m2": 9.55, "asymmetry": 0.06, "isotope": "17O", "quadrupole_coupling_size_MHz": 5.91, "highest_NQR_line_MHz": 1.77}}}, "structure": {"cell": {"a": 8.633, "c": 21.44}, "sites": [["Ti", "6a", 0, 0, -0.0004], ["Mo", "6a", 0, 0, 0.2201], ["P", "18b", 0.0029, 0.2859, 0.1096], ["O", "18b", 0.0205, 0.1927, 0.0527], ["O", "18b", 0.0283, 0.1961, 0.772], ["O", "18b", 0.1573, 0.468, 0.8361], ["O", "18b", 0.1657, 0.4708, 0.1157]], "relaxed_in": "r²SCAN+U (U = 1.4 eV on Ti and 2.7 eV on Mo)", "starting_structure": "a calculated one from the Materials Project"}, "ground_state": {"method": "r²SCAN+U", "program": "dft", "energy_above_hull_meV_per_atom": 19, "magnetic_order": "antiferromagnetic", "kind_of_order_is_decided_in_this_method": false}, "notes_on_the_results": {"notes": ["The remaining notes are on the crystal's structure and ground state.", "The magnetic order is undecided, since the lowest states are too close to rank with confidence.", "The gap depends on the order: in r²SCAN+U and on the same k-points, another state, with a net moment of 1.0 μB per formula unit, has a gap that is 0.32 eV narrower.", "The electrons with a U may settle in several states, and this is the lowest that a search found in this cell."]}, "run_times": {"this_property": ["r²SCAN+U single point with electric field gradients (34 atoms, 108 k-points, spin-polarised): 63 s on 16 vCPUs (AMD EPYC)."]}}